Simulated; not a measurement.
{"formula": "Sr2PbPtO6", "space_group": "P2_1/c", "property": "orbital make-up of the electronic states", "method": {"name": "r²SCAN, with Löwdin's projections of the states", "program": "our DFT code", "known_error": "In our tests on 61 crystals, our DFT code and VASP agreed within 0.05 eV on a centre and 1 point on a share nine times in ten, but another choice of orbitals often changes a share by 10 to 60% of itself, and typically moves a centre by 0.1 eV, or by 0.3 for an early metal's d and 0.7 for a metal's p."}, "notes": ["Our DFT code projects the states on free atoms' orbitals, made orthogonal by Löwdin's method, and our own script averages over energy, so counts and shares are approximate.", "A shell's centre is the mean energy of the middle 80% of its filled states, over all its element's atoms, and its marks are the means around their 10% and 90% points. Its count includes its share of the bonds, so a formally empty shell has one too.", "What a shell has below the lowest energy that is counted, as in the 2s bands of N, O and F, is left out, so its count can be short.", "Energies are from the valence-band top, and states are counted down to −12 eV, or −17 for Pb 6s. A shell may have gaps between its marks, so its centre is a mean and needn't be a level. Weight in a distant band can pull a mark far out, and the centre too.", "The shares of the highest filled and the lowest empty state are means over any states that are degenerate with them. Those within 0.3 eV can differ, since a flatter band nearby can outweigh that state.", "The rest of the states lies in shells that aren't named, such as most elements' outer s, or in no orbital, as between the atoms. Most metals' empty p shells aren't projected on, so their neighbours' counts and shares take in part of that weight.", "The empty d shell of Sr is projected on for the shares, and not for the counts.", "The d shell of Sr is wide enough to take in part of the neighbours' states, so its weight in the filled states can be too high.", "These states are calculated without spin–orbit coupling, which would split Pb 6p and Pt 5d.", "The remaining notes are on the crystal's structure and ground state.", "With spin–orbit coupling a gap in r²SCAN is usually too narrow, so it needn't be nearer the real one than the gap without."], "caution": "The crystal's structure or ground state is in some doubt; see the notes after the results.", "values": {"filled_shells": {"Pb 6s": {"electrons_per_atom": 1.0, "centre_eV": -7.9, "lower_mark_eV": -8.8, "upper_mark_eV": -2.7}, "Pb 6p": {"electrons_per_atom": 0.9, "centre_eV": -4.51, "lower_mark_eV": -6.3, "upper_mark_eV": -1.8}, "Pt 5d": {"electrons_per_atom": 7.6, "centre_eV": -3.69, "lower_mark_eV": -6.0, "upper_mark_eV": -0.4}, "O 2p": {"electrons_per_atom": 5.0, "centre_eV": -2.83, "lower_mark_eV": -5.8, "upper_mark_eV": -1.0}}, "shares_within_0.3_eV_of_the_valence_band_top_percent": {"O 2p": 57, "Pt 5d": 38, "Sr 4d": 2, "the rest": 2}, "shares_within_0.3_eV_of_the_conduction_band_bottom_percent": {"O 2p": 46, "Pt 5d": 29, "Pb 6s": 15, "Sr 4d": 2, "the rest": 8}, "shares_of_the_highest_filled_state_percent": {"O 2p": 59, "Pt 5d": 38, "Sr 4d": 2, "the rest": 1}, "shares_of_the_lowest_empty_state_percent": {"O 2p": 46, "Pt 5d": 33, "Pb 6s": 11, "Sr 4d": 3, "the rest": 7}}, "structure": {"cell": {"a": 5.758, "b": 5.823, "c": 9.92, "beta": 124.96}, "sites": [["Sr", "4e", 0.2625, 0.0468, 0.7513], ["Pb", "2a", 0, 0, 0], ["Pt", "2d", 0.5, 0, 0.5], ["O", "4e", 0.171, 0.0241, 0.2603], ["O", "4e", 0.2627, 0.6989, 0.0463], ["O", "4e", 0.3528, 0.2165, 0.0476]], "relaxed_in": "r²SCAN", "starting_structure": "a calculated one from the Alexandria database"}, "ground_state": {"method": "r²SCAN", "program": "our DFT code", "energy_above_hull_meV_per_atom": 19, "magnetic_order": "none"}, "notes_on_the_results": {"notes": ["The remaining notes are on the crystal's structure and ground state.", "In our tests on compounds of Rh, Ir, Pd, Pt or Au with oxygen or a halogen, so narrow a gap in r²SCAN was typically 45 to 65% narrower than HSE06's, which may itself be too wide."]}, "run_times": {"this_property": ["Our DFT code, r²SCAN single point with density of states, 2 runs (20 atoms, 100 k-points, 700-point k-mesh for the density of states): 34 to 77 s each on 16 vCPUs.", "Of these, the runs added for the analysis of the shells (methods run: r²SCAN) used 9.1 vCPU-minutes.", "Of these, the runs added for the analysis of the band edges (methods run: r²SCAN) used 21 vCPU-minutes.", "A calculation may also rest on runs that weren't added for it."]}}